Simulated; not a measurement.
{"material": "amorphous SiO₂/largely crystalline HfO₂ with an oxide layer of 75% V and 25% Sr", "family": "dipole layers between amorphous silica and largely crystalline hafnia", "design": {"dopant": "V", "codopant": "Sr", "share": 25}, "added_cations_1e14_per_cm2": {"Sr": 1.81, "V": 5.44}, "method": "Learned potentials made this structure. NEP89 quenched the two films, and PET-MAD relaxed them, and then, with every mass set to 25 u, melted the middle of the stack at 5000 K, held it at 3200 K for 4.5 ps, cooled it to 1400 K in 9 ps and then to 100 K, and relaxed it. r²SCAN at 500 eV (PAW, Γ point, dipole correction) then relaxed it for up to 12 steps, towards 0.12 eV/Å. Atoms tagged 0 stayed where the potentials put them, and those tagged 2 moved as one body. The undoped stacks' and crystalline oxides' values were calculated beforehand in the DFT code, with the same PAW files. A threshold shift is the vacuum step of a blank, which is the same stack with a layer of HfO₂, less this stack's.", "check_against_measurements": "This method missed its check: for six elements, differences between mean shifts were 0.32 V off, where 0.25 was allowed and predicting no change gives 0.44. That supports a large change's direction, and not its size. The other quantities are unchecked. Measured with Sr alone, in other stacks: the most negative of five caps of unknown dose (Kirsch et al., Applied Physics Letters, 2008), whose shifts were 0.25 to 0.6 V in size (Sivasubramani et al., VLSI Symposium 2007). No measured shift was compared for V.", "limits": "There is no silicon channel, gate metal or fixed charge, and the layer was put at the interface by hand. The potentials have no explicit long-range electrostatics. PET-MAD's energies favour large dipoles more than r²SCAN's do, so it probably exaggerates differences between layers. The slab's free faces can set its gap. The melt's height is fixed by an assumed volume for each oxide, which the added thickness mostly repeats.", "note": "This is one small glass. Its step scatters from glass to glass by 0.6 to 1.2 V, depending on the layer, so only the mean of many is a prediction. A state's shares are as the DFT code divides it among the atoms, and another division would give other shares.", "zero_of_the_shifts": "The blank only adds HfO₂ to HfO₂, which should shift nothing, yet its vacuum step lies 0.26 ± 0.05 V from that of the stack with no layer, for an unknown cause. So the zero of these shifts is unsure by about that much, and those from the blank were mostly more negative than the measured ones.", "threshold_shift_of_all_cells_V": {"mean": -0.378, "standard_error": 0.071, "cells": 126, "mean_from_the_stack_with_no_layer": -0.111}, "r2SCAN": {"vacuum_step_hafnia_less_silica_eV": -1.058, "slab_gap_eV": 2.258, "highest_filled_state_shares": {"O": 0.93, "Si": 0.0, "Hf": 0.06, "Sr": 0.0, "V": 0.01}, "lowest_empty_state_shares": {"O": 0.26, "Si": 0.01, "Hf": 0.02, "Sr": 0.0, "V": 0.7}, "threshold_shift_V": -0.218, "largest_force_left_eV_per_angstrom": 0.104, "dopants": {"Sr": {"effective_coordination_number": 5.71, "oxygen_bond_angstrom": 2.562, "share_of_its_oxygens_on_Si": 0.36, "share_of_its_oxygens_on_Hf": 0.43}, "V": {"effective_coordination_number": 4.19, "oxygen_bond_angstrom": 1.751, "share_of_its_oxygens_on_Si": 0.26, "share_of_its_oxygens_on_Hf": 0.59}}, "Si_O_Si_bridges": 43, "oxygens_on_one_Si": 10, "O_O_bonds": 0}, "structure_from_the_learned_potentials": {"cell_angstrom": [10.5, 10.5, 30.0], "elements": "O O O O O O Si O Si Si Si O O O O O Si Si Si O O O O O O Si Si Si O O O Si O O O O Si O O O O Si O O O O Si Si O O Si Si O O Si O O O O O Si Si Si Si O O O Si O O O Si O O Hf O O Hf Hf Hf O O O Hf O O O O Hf O O O Hf O O Hf O O O O Hf O Hf O O Hf O O O O O O Hf Hf Hf O Hf Hf O O O Hf Hf O Hf O O O Hf O Hf O O O O O O O O Hf Hf O O Hf O O O O O Sr O Sr O V O O O O O V O O V V V O V O O", "tags": "0100011001001011101011011001110111101000011011110111000011000001101010102222111211211221221221212221112212222111221111111222111212112121212222111111111111111111111111111", "positions_angstrom": [[2.609, 7.785, 8.377], [7.673, 7.094, 9.845], [5.663, 5.964, 8.594], [4.306, 8.141, 6.429], [8.296, 1.01, 6.266], [6.105, 5.563, 14.5], [8.451, 10.265, 14.332], [8.242, 5.737, 7.589], [5.286, 4.387, 8.528], [9.421, 4.566, 14.558], [10.488, 8.053, 6.543], [6.395, 3.799, 7.519], [10.017, 1.483, 17.238], [2.153, 3.563, 5.809], [5.128, 3.747, 10.001], [1.104, 9.65, 9.685], [1.164, 6.287, 14.906], [8.825, 5.439, 6.103], [1.268, 8.093, 9.256], [3.838, 4.085, 7.866], [4.208, 1.342, 9.736], [2.015, 0.658, 13.451], [0.274, 1.742, 6.099], [8.161, 2.403, 11.292], [8.064, 8.681, 14.445], [6.728, 1.001, 6.596], [0.624, 3.317, 6.343], [1.067, 9.918, 13.897], [5.679, 7.911, 14.853], [9.289, 0.081, 10.739], [6.477, 1.127, 8.224], [5.501, 0.449, 9.314], [0.449, 4.8, 15.104], [6.548, 0.305, 10.586], [4.08, 4.497, 16.359], [6.797, 8.0, 7.613], [0.921, 3.257, 9.497], [1.538, 8.068, 6.025], [9.853, 0.628, 8.294], [2.889, 5.972, 6.354], [6.051, 10.086, 6.172], [0.469, 7.576, 12.08], [0.82, 1.704, 9.955], [4.785, 4.361, 5.449], [1.739, 9.146, 15.141], [2.458, 3.528, 9.959], [3.851, 2.794, 10.424], [0.022, 0.338, 9.711], [9.567, 6.902, 5.805], [10.294, 3.958, 10.468], [7.94, 0.757, 11.333], [8.047, 6.663, 11.342], [9.976, 4.324, 5.773], [4.895, 9.647, 8.494], [7.15, 6.618, 8.406], [6.222, 2.207, 5.612], [0.686, 6.651, 13.386], [10.07, 10.42, 14.242], [7.487, 4.775, 5.34], [0.604, 3.731, 7.898], [3.409, 4.463, 6.332], [5.507, 8.925, 7.175], [6.265, 3.812, 5.898], [9.058, 3.766, 11.514], [0.939, 9.04, 12.528], [0.049, 7.833, 8.195], [9.442, 3.796, 13.097], [2.859, 7.511, 6.794], [1.225, 7.238, 10.648], [9.984, 9.557, 6.194], [9.407, 7.422, 11.715], [9.77, 0.587, 6.687], [8.85, 3.659, 22.646], [1.857, 8.91, 22.653], [7.1, 10.323, 23.131], [3.6, 1.264, 24.66], [10.308, 7.649, 20.265], [4.537, 6.406, 15.609], [3.537, 0.673, 19.132], [5.352, 2.411, 24.234], [3.619, 4.89, 20.951], [6.966, 10.062, 21.05], [3.606, 8.955, 24.611], [10.232, 7.273, 18.182], [3.471, 7.543, 20.627], [1.853, 6.188, 22.843], [7.103, 6.514, 24.655], [0.125, 9.182, 17.772], [7.102, 5.073, 23.13], [1.853, 3.66, 22.649], [2.172, 4.603, 18.782], [5.355, 3.657, 22.647], [3.601, 10.323, 23.135], [8.747, 5.707, 18.955], [8.852, 8.908, 22.649], [5.33, 8.62, 20.59], [0.103, 6.514, 24.658], [5.35, 0.936, 22.846], [7.102, 1.265, 24.656], [5.468, 10.096, 19.062], [2.144, 8.82, 17.07], [3.719, 10.074, 20.981], [8.851, 2.411, 24.231], [3.603, 3.706, 24.605], [8.281, 8.123, 18.436], [1.854, 7.659, 24.235], [1.852, 0.938, 22.845], [0.101, 1.266, 24.658], [3.604, 6.512, 24.656], [7.944, 0.905, 15.364], [7.772, 0.372, 12.897], [2.77, 6.282, 14.794], [0.102, 10.325, 23.134], [3.602, 5.073, 23.129], [0.171, 0.646, 19.125], [3.278, 10.35, 17.273], [3.511, 6.186, 19.087], [1.812, 3.449, 20.357], [0.128, 10.084, 21.01], [7.236, 1.077, 17.725], [3.666, 2.338, 20.49], [5.353, 7.66, 24.231], [1.852, 2.411, 24.233], [0.101, 8.956, 24.609], [5.255, 3.608, 20.607], [5.201, 4.571, 18.798], [7.107, 4.584, 20.982], [8.852, 0.935, 22.843], [1.664, 8.523, 20.605], [5.35, 8.908, 22.646], [8.977, 4.025, 20.302], [8.686, 0.093, 19.423], [5.353, 6.185, 22.841], [0.18, 4.828, 20.97], [7.1, 8.956, 24.606], [6.536, 2.064, 20.054], [7.102, 3.707, 24.607], [1.732, 7.312, 18.793], [0.099, 3.707, 24.604], [0.102, 5.075, 23.131], [8.853, 7.66, 24.234], [8.853, 6.187, 22.843], [1.81, 1.886, 18.868], [8.705, 8.873, 20.578], [10.319, 2.432, 20.19], [7.205, 7.567, 20.671], [6.525, 3.208, 16.509], [6.686, 6.382, 17.198], [3.874, 2.615, 12.016], [6.65, 2.597, 14.11], [2.4, 3.167, 14.352], [1.859, 3.164, 16.702], [5.432, 7.071, 19.211], [5.132, 3.561, 17.329], [0.658, 6.968, 16.319], [8.864, 3.412, 15.566], [8.599, 5.951, 14.517], [4.333, 2.183, 17.816], [4.503, 1.609, 14.476], [7.221, 6.742, 18.709], [6.938, 7.126, 12.444], [1.897, 9.912, 19.225], [3.182, 1.981, 13.566], [6.928, 0.604, 19.293], [8.523, 2.24, 16.923], [8.527, 3.2, 18.313], [7.048, 7.068, 14.208], [3.664, 7.285, 17.219], [8.084, 5.039, 11.316]]}, "structure_after_r2SCAN": {"cell_angstrom": [10.5, 10.5, 30.0], "elements": "O O O O O O Si O Si Si Si O O O O O Si Si Si O O O O O O Si Si Si O O O Si O O O O Si O O O O Si O O O O Si Si O O Si Si O O Si O O O O O Si Si Si Si O O O Si O O O Si O O Hf O O Hf Hf Hf O O O Hf O O O O Hf O O O Hf O O Hf O O O O Hf O Hf O O Hf O O O O O O Hf Hf Hf O Hf Hf O O O Hf Hf O Hf O O O Hf O Hf O O O O O O O O Hf Hf O O Hf O O O O O Sr O Sr O V O O O O O V O O V V V O V O O", "tags": "0100011001001011101011011001110111101000011011110111000011000001101010102222111211211221221221212221112212222111221111111222111212112121212222111111111111111111111111111", "positions_angstrom": [[2.609, 7.785, 8.377], [7.683, 7.104, 9.828], [5.663, 5.964, 8.594], [4.306, 8.141, 6.429], [8.296, 1.01, 6.266], [6.233, 5.437, 14.334], [8.54, 10.208, 14.205], [8.242, 5.737, 7.589], [5.286, 4.387, 8.528], [9.481, 4.476, 14.481], [10.488, 8.053, 6.543], [6.395, 3.799, 7.519], [9.967, 1.291, 17.052], [2.153, 3.563, 5.809], [5.131, 3.743, 9.994], [1.126, 9.633, 9.677], [1.319, 6.088, 14.729], [8.825, 5.439, 6.103], [1.274, 8.08, 9.238], [3.838, 4.085, 7.866], [4.188, 1.352, 9.656], [2.183, 0.38, 13.241], [0.274, 1.742, 6.099], [8.162, 2.329, 11.181], [8.186, 8.63, 14.344], [6.728, 1.001, 6.596], [0.624, 3.317, 6.343], [1.09, 9.788, 13.749], [5.82, 7.774, 14.871], [9.283, -0.007, 10.679], [6.477, 1.127, 8.224], [5.486, 0.448, 9.294], [0.563, 4.612, 14.894], [6.515, 0.27, 10.565], [4.094, 4.255, 16.082], [6.797, 8.0, 7.613], [0.919, 3.239, 9.49], [1.538, 8.068, 6.025], [9.853, 0.628, 8.294], [2.889, 5.972, 6.354], [6.051, 10.086, 6.172], [0.501, 7.407, 11.984], [0.81, 1.688, 9.968], [4.785, 4.361, 5.449], [1.683, 8.954, 14.98], [2.452, 3.515, 9.963], [3.856, 2.783, 10.387], [0.034, 0.311, 9.696], [9.567, 6.902, 5.805], [10.279, 3.946, 10.435], [7.941, 0.689, 11.254], [8.036, 6.561, 11.289], [9.976, 4.324, 5.773], [4.895, 9.647, 8.494], [7.15, 6.618, 8.406], [6.222, 2.207, 5.612], [0.851, 6.449, 13.215], [10.154, 10.462, 14.097], [7.487, 4.775, 5.34], [0.604, 3.731, 7.898], [3.409, 4.463, 6.332], [5.507, 8.925, 7.175], [6.265, 3.812, 5.898], [9.012, 3.711, 11.424], [0.83, 8.903, 12.418], [0.049, 7.833, 8.195], [9.36, 3.729, 13.013], [2.859, 7.511, 6.794], [1.263, 7.142, 10.558], [9.984, 9.557, 6.194], [9.451, 7.166, 11.669], [9.77, 0.587, 6.687], [8.77, 3.381, 22.387], [1.777, 8.632, 22.394], [7.021, 10.045, 22.872], [3.521, 0.986, 24.401], [10.235, 7.396, 20.005], [4.675, 6.213, 15.527], [3.486, 0.406, 18.869], [5.272, 2.132, 23.975], [3.542, 4.617, 20.71], [6.896, 9.779, 20.792], [3.526, 8.677, 24.352], [10.176, 7.022, 17.939], [3.405, 7.275, 20.411], [1.774, 5.91, 22.584], [7.023, 6.236, 24.396], [0.048, 8.916, 17.536], [7.022, 4.795, 22.871], [1.773, 3.382, 22.39], [2.102, 4.315, 18.545], [5.275, 3.379, 22.388], [3.522, 10.044, 22.876], [8.685, 5.45, 18.707], [8.772, 8.63, 22.39], [5.259, 8.338, 20.346], [0.024, 6.236, 24.399], [5.271, 0.658, 22.587], [7.023, 0.987, 24.397], [5.411, 9.79, 18.8], [2.121, 8.555, 16.891], [3.625, 9.792, 20.715], [8.771, 2.133, 23.972], [3.524, 3.427, 24.346], [8.185, 7.844, 18.17], [1.775, 7.381, 23.976], [1.773, 0.659, 22.586], [0.022, 0.987, 24.399], [3.524, 6.234, 24.397], [8.005, 0.866, 15.209], [7.804, 0.301, 12.81], [2.923, 6.128, 14.624], [0.022, 10.046, 22.875], [3.523, 4.795, 22.87], [0.104, 0.374, 18.872], [3.287, 10.078, 17.031], [3.431, 5.902, 18.895], [1.736, 3.164, 20.119], [0.066, 9.82, 20.743], [7.167, 0.864, 17.494], [3.589, 2.069, 20.237], [5.273, 7.382, 23.972], [1.773, 2.132, 23.974], [0.022, 8.678, 24.35], [5.182, 3.322, 20.358], [5.103, 4.278, 18.554], [7.024, 4.32, 20.719], [8.772, 0.656, 22.584], [1.616, 8.266, 20.348], [5.271, 8.63, 22.388], [8.904, 3.756, 20.082], [8.614, -0.173, 19.163], [5.273, 5.907, 22.582], [0.114, 4.56, 20.719], [7.02, 8.678, 24.347], [6.412, 1.756, 19.819], [7.023, 3.429, 24.348], [1.667, 7.029, 18.592], [0.02, 3.429, 24.346], [0.022, 4.797, 22.872], [8.773, 7.382, 23.975], [8.773, 5.909, 22.585], [1.751, 1.595, 18.636], [8.647, 8.613, 20.323], [10.264, 2.158, 19.95], [7.164, 7.283, 20.411], [6.534, 3.002, 16.306], [6.53, 6.093, 17.012], [3.941, 2.537, 11.963], [6.707, 2.573, 13.915], [2.452, 2.851, 14.263], [1.753, 2.902, 16.525], [5.37, 6.744, 19.045], [5.086, 3.297, 17.073], [0.77, 6.74, 16.138], [8.925, 3.36, 15.518], [8.726, 5.906, 14.497], [4.265, 1.923, 17.542], [4.652, 1.396, 14.312], [7.159, 6.462, 18.513], [6.973, 7.09, 12.397], [1.848, 9.625, 18.935], [3.298, 1.734, 13.446], [6.849, 0.317, 19.029], [8.473, 2.056, 16.731], [8.425, 2.945, 18.184], [7.157, 6.977, 14.146], [3.654, 7.044, 17.072], [7.983, 4.938, 11.202]]}, "run_times": ["melt and quench of 2 cells with the learned potential PET-MAD, 64 runs (169 atoms): 2,301 to 7,429 s each on 4 vCPUs (AMD EPYC, Intel Xeon).", "r²SCAN relaxation, 128 runs (169 atoms): 111 to 795 s each on 16 vCPUs (AMD EPYC, Intel Xeon).", "HSE06 single point, 4 runs (169 atoms): 723 to 1,147 s each on 16 vCPUs (AMD EPYC, Intel Xeon)."]}